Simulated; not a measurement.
{"formula": "BaNiO3", "space_group": "P6_3/mmc", "property": "core-level binding energy in X-ray photoemission", "of": {"line": "Ba 3d5/2"}, "method": {"name": "HSE06 without the valence electrons' spin–orbit coupling, with a core electron taken out of one atom in a supercell of 60 atoms, and the valence electrons relaxed (ΔSCF)", "program": "dft", "known_error": "In our tests without moments, this calculation in HSE06 put 15 measured lines of elements past Ti too low by 0.4 to 2.8 eV, and in our runs it put the 3d lines of Ba and Cs about 5 eV below estimates that add r²SCAN's shift to the metal's measured line, so only differences between one element's crystals should be set against measurements."}, "notes": ["The hole leaves the supercell charged. The DFT code adds 0.41 eV for its periodic images, with the electrons' permittivity of 4.4 to 7.8 that it gives in r²SCAN.", "Counted from the valence band's top, an energy tells as much of that top as of the atom's charge, and a spectrum that is counted from the Fermi level would lie higher.", "The energies are the calculation's own, with no measured line to set their scale. In the supercell, the DFT code's search for a lower state of the electrons was off. Satellites, vibrations and surfaces are left out.", "The remaining notes are on the crystal's structure and ground state.", "In a compound of low-spin Fe, Co or Ni without moments, the gap in r²SCAN+U can be too wide as well as too narrow."], "values": {"binding_energy_from_the_valence_band_top_eV": 772.99, "counted_from": "the valence band's top"}, "structure": {"cell": {"a": 5.65, "c": 4.779}, "sites": [["Ba", "2c", "1/3", "2/3", 0.25], ["Ni", "2a", 0, 0, 0], ["O", "6h", 0.8531, 0.7062, 0.25]], "relaxed_in": "r²SCAN+U (U = 2.4 eV on Ni)", "starting_structure": "a calculated one from the Materials Project"}, "ground_state": {"method": "r²SCAN+U", "program": "dft", "energy_above_hull_meV_per_atom": 0, "magnetic_order": "none"}, "notes_on_the_results": {"notes": ["The same calculation in plain r²SCAN gives 777.02 eV. Part of that difference is the core's own, and alike in all of the element's crystals.", "The remaining notes are on the crystal's structure and ground state.", "The crystal's relaxation began in space group P6_3mc with 10 atoms in the primitive cell, and ended within 0.03 Å of the higher symmetry of space group P6_3/mmc."]}, "run_times": {"this_property": ["HSE06 single point (10 atoms, 162 k-points): 17 s on 16 vCPUs (AMD EPYC).", "r²SCAN DFPT permittivity and Born charges with their ground state (10 atoms, 150 k-points, 150-point k-mesh for the density and further k-points of its own for the field's response): 8 s on 16 vCPUs (AMD EPYC).", "pydefect, image-charge correction: 2 s on 4 vCPUs (AMD EPYC).", "HSE06 ΔSCF core-level binding energy from a ground state and a spin-polarised core-hole run (60 atoms, 3×3×3 k-mesh): 24 min on 32 vCPUs (AMD EPYC).", "r²SCAN+U single point (10 atoms, 162 k-points): 10 s on 4 vCPUs (AMD EPYC).", "r²SCAN single point (10 atoms, 162 k-points): 7 s on 4 vCPUs (AMD EPYC).", "r²SCAN ΔSCF core-level binding energy from a ground state and a spin-polarised core-hole run (60 atoms, 3×3×3 k-mesh): 1.9 min on 16 vCPUs (AMD EPYC).", "Together these used 14 vCPU-hours."]}}